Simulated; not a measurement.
{"formula": "MnBr2", "space_group": "P-3m1", "property": "relaxed structure and ground state", "method": {"name": "r²SCAN0", "program": "dft", "in_general": "The crystal is relaxed with density functional theory in a plane-wave PAW code, using r²SCAN0, a hybrid of r²SCAN with a quarter of exact exchange, with spin. DFT starts from a learned potential's guess (PET-MAD or PET-OMat) where that lies near the starting structure, and from the starting structure too where the guess goes far. A few collinear magnetic orders are tried wherever a moment survives, and the relaxation keeps the starting symmetry unless such an order lowers it. All this is at 0 K, for perfectly ordered crystals, without zero-point energy, spin–orbit coupling, a Hubbard U or long-range dispersion forces. Here r²SCAN relaxes each crystal first and searches its magnetic orders. r²SCAN0 then relaxes it again on a coarser k-mesh, and its energy is corrected to the usual mesh by the change that r²SCAN shows between the two. In HSE06, where we tested it, that leaves an error of about 2 meV per atom in an insulator, and up to 20 in a metal. Where both functionals give a crystal no moments and a gap of over 0.15 eV, and r²SCAN shows that the coarser mesh displaces its structure, that is corrected in the same way."}, "structure": {"cell": {"a": 3.885, "c": 6.529}, "sites": [["Mn", "1a", 0, 0, 0], ["Br", "2d", "1/3", "2/3", 0.2303]], "relaxed_in": "r²SCAN0", "starting_structure": "a calculated one from the Materials Project", "before_relaxation": {"space_group": "P-3m1", "cell": {"a": 3.871, "c": 6.483}, "sites": [["Mn", "1a", 0, 0, 0], ["Br", "2d", "1/3", "2/3", 0.2321]]}}, "values": {"volume_Å3_per_atom": 28.44, "density_g_per_cm3": 4.18, "formation_energy_eV_per_atom": -1.498, "band_gap_eV": 6.02, "least_direct_gap_eV": 6.05, "magnetic_order": "antiferromagnetic", "net_spin_moment_μB_per_formula_unit": 0.0, "largest_atomic_spin_moment_μB": 4.61}, "notes_on_the_results": {"notes": ["Relaxed MnBr₂: space group P-3m1, 3 atoms in the primitive cell, 28.44 Å³ per atom, 4.18 g/cm³", "Neighbours: Mn has 6 Br at 2.70 Å [MnBr₆ octahedron]. Br has 3 Mn at 2.70 Å. The shortest Mn–Mn distance is 3.88 Å.", "The strongest bonds, judged by their lengths, form layers, and the shortest contact between those is Br–Br at 4.17 Å.", "DFT ends in this structure both from the starting structure and from a learned potential's guess.", "Formation energy: −1.498 eV per atom, from antiferromagnetic δ-Mn (space group Im-3m, not its usual form) and solid Br₂ (space group Cmce).", "Magnetism: antiferromagnetic, with no net moment. Spins are opposed in 2/3 of the Mn–Mn pairs at 3.88 Å. The moments within atomic spheres, whose radii are about 0.4 of each atom's shortest bond and so grow with it, are Mn ±4.61 μB. r²SCAN searched the magnetic orders from six collinear starts, and its best with opposed spins was then relaxed in r²SCAN0 too. In r²SCAN0 that lies 0.5 meV per Mn above parallel spins, which is too little to rank them. In r²SCAN itself, the best order with opposed spins lies 2.8 meV per Mn below parallel spins.", "r²SCAN had relaxed the crystal to 28.11 Å³ per atom.", "Band gap (r²SCAN0): 6.02 eV, indirect. The least direct gap is 6.05 eV. That is in the zone of the magnetic cell, which is 4 times as large as the crystal's primitive cell and folds its bands. On this structure r²SCAN's gap is 3.14 eV, and its least direct gap is 3.17 eV."]}, "run_times": {"this_calculation": ["r²SCAN single point, 16 runs (spin-polarised): from 3 s (3 atoms, 4×4×4 k-mesh) to 8 s (12 atoms, 36 k-points, light settings) on 4 vCPUs, summing to 78 s.", "r²SCAN single point (12 atoms, 135 k-points, spin-polarised): 9 s on 16 vCPUs (Intel Xeon).", "r²SCAN relaxation, 4 runs (3 atoms, spin-polarised): from 4 s (75 k-points, 2 steps) to 11 s (576 k-points, 3 steps) on 4 vCPUs, summing to 29 s.", "r²SCAN relaxation, 2 runs (spin-polarised): 18 s (6 atoms, 288 k-points, 6 steps) and 25 s (12 atoms, 144 k-points, 4 steps) on 16 vCPUs.", "r²SCAN0 single point, 2 runs (spin-polarised): 6 s (3 atoms, 4×4×4 k-mesh) and 31 s (12 atoms, 16 k-points) on 16 vCPUs (AMD EPYC).", "PBEsol+U single point, 2 runs (spin-polarised): 3 s (3 atoms, 36 k-points) and 4 s (12 atoms, 9 k-points) on 4 vCPUs (Intel Xeon).", "r²SCAN0 single point, 2 runs (spin-polarised): 10 s (3 atoms, 4×4×4 k-mesh) and 2.7 min (12 atoms, 16 k-points) on 16 vCPUs (AMD EPYC).", "r²SCAN0 relaxation, 2 runs (spin-polarised): 23 s (3 atoms, 4×4×4 k-mesh, 7 steps) and 66 s (12 atoms, 16 k-points, 6 steps) on 16 vCPUs (AMD EPYC).", "r²SCAN single point with band energies, 3 runs (12 atoms, 135 k-points, spin-polarised): from 9 s (bands at 28 k-points) to 20 s (bands at 22 k-points) on 16 vCPUs, summing to 40 s.", "r²SCAN0 single point with band energies (12 atoms, 18 k-points, bands at 6 k-points, spin-polarised): 28 s on 16 vCPUs (AMD EPYC).", "Together these used 2.0 vCPU-hours."]}}